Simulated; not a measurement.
{"formula": "RbPuSnBr6", "space_group": "P1", "property": "magnetic ground state among collinear orders", "method": {"name": "r²SCAN+rVV10", "program": "dft", "known_error": "On compounds of Ce, Yb and the actinides in our tests, it told rightly whether a magnet has a net moment or is an antiferromagnet in 29 of 41, and gave moments to 30 of 43 that have no magnetic order."}, "notes": ["The moments are spins alone, and a site's is that within a sphere whose radius is about 0.4 of its atom's shortest bond.", "The values with spin–orbit coupling rest on a further run, with no atom moved and the spins started along c. All the others leave it out. A small change in an actinide's spin doesn't show that the coupling matters little.", "The crystal's structure is within 0.1 Å of space group P3.", "A partly filled 5f shell has several states in r²SCAN, and a calculation can end in one that is up to 0.1 eV per atom above the lowest, with another gap and another ranking of the magnetic orders. An order of the 5f electrons can distort a crystal far more here than it really does: in our tests it strained a cubic one by 3.5%.", "The moments on plutonium are the spins alone, without the orbital moment, which opposes the spin and is usually as large or larger. The real moments on plutonium, and their order, may be quite different, or they may vanish. With five 5f electrons plutonium's real moment is about 1 μB at most, and with six it is zero, so a larger spin here doesn't mean a larger real moment.", "r²SCAN puts the filled 5f levels of plutonium too high and the empty ones too low, so the real gap may be much wider than r²SCAN's, as it was by 1.5 to 2 eV in our tests of three dioxides.", "With spin–orbit coupling a gap in r²SCAN+rVV10 is usually too narrow, so it needn't be nearer the real one than the gap without."], "caution": "Some of these results are doubtful; see the notes after them.", "structure": {"cell": {"a": 5.944, "b": 7.678, "c": 7.706, "alpha": 119.76, "beta": 90.06, "gamma": 90.11}, "sites": [["Rb", "1a", 0, 0, 0], ["Pu", "1a", 0.7024, 0.3334, 0.6667], ["Sn", "1a", 0.6699, 0.6666, 0.3318], ["Br", "1a", 0.4889, 0.2634, 0.9563], ["Br", "1a", 0.4898, 0.693, 0.7363], ["Br", "1a", 0.4918, 0.0382, 0.3045], ["Br", "1a", 0.9829, 0.9827, 0.559], ["Br", "1a", 0.9837, 0.4382, 0.4236], ["Br", "1a", 0.9855, 0.5754, 0.0186]], "relaxed_in": "r²SCAN+rVV10", "starting_structure": "a calculated one from the Alexandria database"}, "values": {"magnetic_order": "ferromagnetic", "kind_of_order_is_decided_in_this_method": false, "net_moment_μB_per_formula_unit": 5.0, "magnetisation_T": 0.19, "site_moments_μB": {"Pu": 4.79}, "with_spin_orbit": {"sizes_of_spin_moments_μB": {"Pu": 4.62}, "net_spin_moment_μB_per_formula_unit": 4.86}, "without_it_on_the_same_k_points": {"sizes_of_spin_moments_μB": {"Pu": 4.79}, "net_spin_moment_μB_per_formula_unit": 5.0}, "list_of_orders_from_another_structure_or_filling": [{"order": "spins opposed in none of the Pu–Pu pairs at 6.99 Å and half at 7.58 Å", "energy_meV_per_magnetic_atom": -0.2}, {"order": "spins opposed in all of the Pu–Pu pairs at 6.99 Å and half at 7.58 Å", "energy_meV_per_magnetic_atom": -0.2}, {"order": "spins opposed in all of the Pu–Pu pairs at 6.99 Å and none at 7.58 Å", "energy_meV_per_magnetic_atom": 0.0}, {"order": "parallel spins", "energy_meV_per_magnetic_atom": 0}]}, "ground_state": {"method": "r²SCAN+rVV10", "program": "dft", "energy_above_hull_meV_per_atom": 37}, "notes_on_the_results": {"notes": ["By their coarse meshes of k-points, the list's energies can be several meV off.", "The runs in the list of orders had another structure, spin state or filling of the orbitals than the ground state, so their energies don't measure the coupling of its spins.", "The lowest orders that were compared lie within 1 meV per magnetic atom of each other, so in this method the crystal would order only below about 10 K, if at all, unless other pairs of spins couple more strongly.", "The crystal's relaxation began in space group C2 with 9 atoms in the primitive cell, and didn't keep that symmetry.", "The magnetic order is undecided, since the lowest states are too close to rank with confidence. One of them has opposed spins and no net moment, and the values are for another.", "This is the lowest state found from six collinear starts. The list's distances and energies, per Pu, are from rougher runs with fewer k-points, on the structure to which parallel spins first relaxed. With the two compared states relaxed and with the full k-points, the best other state lies 0.2 meV per Pu higher. The list leaves out further states, from 0.0 up.", "Parallel spins gain 150 meV per Pu by a distortion that changes the crystal's symmetry, to which an opposed order led, and the comparison allows for that. Much of that gain may come from another filling of the f orbitals, and not from the atoms' moves."]}}